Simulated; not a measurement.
{"material": "amorphous Si₀.₇Mg₀.₃O₁.₀₃N₀.₄₄ on monolayer MoS₂", "family": "amorphous insulators on monolayer channels", "design": {"channel": "MoS2", "host": "Si", "guest": "Mg", "share": 0.3, "nitrogen": 0.3}, "what": "one periodic stack of amorphous Si₀.₇Mg₀.₃O₁.₀₃N₀.₄₄ and monolayer MoS₂, with two interfaces", "formula": "Mg17Mo12H8N26O60S24Si39", "method": "A stack is periodic, with one perfect trigonal prismatic sheet of 12 formula units between the two faces of a film of the insulator. The film was melted and quenched alone by the learned potential PET-MAD, with every mass set to 25 u, and four hydrogens on each face, which extra anions balance (two H₂O in an oxide). Restraints kept it within 21 Å, the anions apart, and each hydrogen on an anion near its face. That potential, with D3's dispersion, laid the sheet on the film and set the stack's height. Then r²SCAN+rVV10 relaxed its atoms for up to about eight steps at Γ, and r²SCAN at one other k-point lined up the sheet and the film's middle by the potentials at their atoms. The insulator's edges are medians over 6 cells of the glass alone, which PET-MAD quenched and r²SCAN relaxed. They are from PBE0 with 1/ε∞ of exact exchange, in one snapshot of PET-MAD's zero-point and 300 K vibrations. The sheet is cut from the 2H crystal, as r²SCAN+rVV10 relaxes that. Its edges are the free sheet's in HSE06, each moved as spin–orbit coupling moves r²SCAN's. The code is our DFT code, but for the crystal, the spin–orbit shifts and the glass's ε∞, which are VASP's.", "check_against_measurements": {"summary": "This method failed its check, against 20 barriers for holes by photoemission on MoS₂ and WS₂ of one or more layers. A change of insulator was 1.31 eV off (root mean square), where 0.5 was allowed and predicting no change gives 1.28. The values were 1.0 eV off, and the worst, one each of TiO₂ and ZnO, 2.5 eV. Three changes of channel on silica were 0.95 eV off, against 0.57. Six conduction edges by internal photoemission were from 0.4 eV too low to 1.4 eV too high. These figures are from before hydrogen was tethered to the anions in the melt. The channel's gap, which the barrier for electrons subtracts, is unchecked, as are the density, the permittivity and the bonds.", "properties": {}}, "caveats": ["The barriers rest on the dipoles of the film's faces, which the potential and the assumed amount of hydrogen set, and the standard errors leave that out. The potential feels no long-range field, and nothing keeps a film unpolarised. So a stack's barriers are for the film's middle, between faces whose own can differ by 2 eV. An insulator that is grown on a sheet may meet it quite differently, and its screening of the sheet's gap isn't included.", "A stack has a gap if r²SCAN gives it over 0.3 eV at its one k-point. The others are averaged in, and the mean is unsound if they are the majority.", "By our own rule, a cell is partly crystallised if its cations' strongest Bragg peak is over half a perfect crystal's. Glassy ones have 0.15 to 0.4 of it, and some lie between.", "The hybrid's gaps of these glasses can miss those of real films by about 2 eV either way. Silica's is 9.9 eV against a measured 8.9 (Afanas'ev and Stesmans, 2000).", "The quick quench leaves defects in some films, such as molecules of water, or silicon with under four anions."], "against_photoemission": "This very pair wasn't compared. In the check's SiO₂ on monolayer MoS₂, the insulator's conduction edge over the channel's valence edge is 1.41 eV above one group's measured value. In the check's SiO₂ on multilayer MoS₂, the insulator's conduction edge over the channel's valence edge is 0.97 eV above one group's measured value. Nitrogen moves the valence edge, and this design may miss by another amount.", "this_stack": {"electron_barrier_ev": 3.75, "hole_barrier_ev": 0.411, "r2scan_gap_at_one_k_point_ev": 0.182}, "mean_of_all_stacks": {"electron_barrier_ev": 2.548, "hole_barrier_ev": 1.61, "percent_with_a_gap": 68.75}, "partly_crystallised": false, "strongest_bragg_peak_of_the_cations": 0.209, "closest_pair_across_without_hydrogen": {"atoms": "S–Si", "angstrom": 2.61}, "hydrogens_on_no_anion": 0, "quench_ps": 14.1, "structure_from_learned_potential": {"lattice_angstrom": [[11.0, 0.0, 0.0], [-5.5, 9.526, 0.0], [0.0, 0.0, 26.75]], "sites_fractional": [["Mo", 0.1846, 0.6873, 0.048], ["S", 0.8482, 0.3531, 0.9923], ["S", 0.8515, 0.3554, 0.1078], ["Mo", 0.3524, 0.0209, 0.049], ["S", 0.016, 0.6868, 0.9909], ["S", 0.0186, 0.6865, 0.1067], ["Mo", 0.1834, 0.1876, 0.049], ["S", 0.851, 0.8549, 0.9908], ["S", 0.8496, 0.8547, 0.1072], ["Mo", 0.3496, 0.5214, 0.0474], ["S", 0.0166, 0.1867, 0.9905], ["S", 0.0164, 0.1872, 0.1066], ["Mo", 0.5184, 0.8571, 0.0488], ["S", 0.1825, 0.5202, 0.9895], ["S", 0.1853, 0.5228, 0.1062], ["Mo", 0.5167, 0.354, 0.0488], ["S", 0.1843, 0.0208, 0.9911], ["S", 0.1862, 0.0202, 0.1064], ["Mo", 0.6855, 0.6886, 0.0489], ["S", 0.3494, 0.3528, 0.9902], ["S", 0.3502, 0.3573, 0.106], ["Mo", 0.8498, 0.021, 0.0488], ["S", 0.5215, 0.6924, 0.9909], ["S", 0.5166, 0.6882, 0.1061], ["Mo", 0.6832, 0.1875, 0.0502], ["S", 0.3518, 0.8553, 0.9904], ["S", 0.3506, 0.8533, 0.1067], ["Mo", 0.85, 0.5206, 0.0493], ["S", 0.5184, 0.1874, 0.9914], ["S", 0.5166, 0.1883, 0.1077], ["Mo", 0.0169, 0.8533, 0.0493], ["S", 0.6839, 0.5212, 0.9909], ["S", 0.6837, 0.5218, 0.1072], ["Mo", 0.0174, 0.3543, 0.0489], ["S", 0.6846, 0.0239, 0.9912], ["S", 0.684, 0.0211, 0.1077], ["Si", 0.7859, 0.9587, 0.4796], ["N", 0.6349, 0.8969, 0.6265], ["N", 0.2408, 0.1195, 0.4672], ["Si", 0.8882, 0.9986, 0.8412], ["Si", 0.6651, 0.4244, 0.3768], ["O", 0.1208, 0.2085, 0.6522], ["O", 0.5861, 0.2766, 0.717], ["N", 0.9401, 0.2406, 0.6004], ["N", 0.0076, 0.7987, 0.5737], ["Si", 0.3153, 0.4968, 0.8394], ["O", 0.0678, 0.3554, 0.2017], ["N", 0.8526, 0.0937, 0.6953], ["O", 0.9472, 0.3246, 0.2947], ["Mg", 0.4598, 0.2994, 0.4714], ["O", 0.2015, 0.0189, 0.6198], ["Si", 0.5617, 0.076, 0.4971], ["Mg", 0.821, 0.1809, 0.5383], ["O", 0.6999, 0.0617, 0.7831], ["O", 0.024, 0.8705, 0.2036], ["Mg", 0.8802, 0.2036, 0.4247], ["Mg", 0.1587, 0.5063, 0.4354], ["Si", 0.0133, 0.7096, 0.5214], ["O", 0.8279, 0.4996, 0.7474], ["O", 0.7939, 0.9737, 0.5421], ["Si", 0.2078, 0.6391, 0.7088], ["N", 0.7356, 0.4905, 0.6519], ["O", 0.1789, 0.671, 0.4011], ["O", 0.922, 0.9535, 0.6238], ["O", 0.7959, 0.0957, 0.3573], ["O", 0.6314, 0.5809, 0.7264], ["O", 0.0853, 0.5696, 0.7538], ["Si", 0.7397, 0.8704, 0.5914], ["Mg", 0.7421, 0.2071, 0.3082], ["O", 0.3337, 0.0749, 0.7023], ["N", 0.9473, 0.0827, 0.4613], ["N", 0.2796, 0.9547, 0.2332], ["Si", 0.9299, 0.4331, 0.7412], ["N", 0.414, 0.5798, 0.7814], ["O", 0.9116, 0.3217, 0.7832], ["N", 0.3193, 0.1464, 0.3153], ["N", 0.4002, 0.1666, 0.7983], ["Si", 0.8587, 0.7298, 0.3464], ["O", 0.4801, 0.0564, 0.319], ["Si", 0.5195, 0.925, 0.5966], ["N", 0.2616, 0.9544, 0.8687], ["O", 0.4871, 0.8312, 0.8224], ["N", 0.3777, 0.9407, 0.4889], ["N", 0.6627, 0.3305, 0.3252], ["Si", 0.0974, 0.2501, 0.5914], ["Si", 0.3209, 0.9972, 0.2935], ["O", 0.16, 0.7018, 0.5387], ["Si", 0.4206, 0.0939, 0.8531], ["N", 0.7296, 0.9437, 0.8697], ["Si", 0.8558, 0.2282, 0.6543], ["O", 0.0496, 0.3514, 0.3896], ["O", 0.0498, 0.0041, 0.7105], ["Si", 0.7801, 0.3959, 0.4806], ["N", 0.2008, 0.4092, 0.2942], ["Mg", 0.5776, 0.7547, 0.8947], ["O", 0.9878, 0.738, 0.3778], ["O", 0.8287, 0.9763, 0.273], ["O", 0.936, 0.3744, 0.6872], ["Si", 0.1786, 0.0065, 0.2055], ["Si", 0.9944, 0.3255, 0.8354], ["N", 0.8581, 0.9341, 0.7792], ["O", 0.7111, 0.801, 0.464], ["Mg", 0.8061, 0.6135, 0.5902], ["O", 0.4984, 0.4714, 0.5025], ["O", 0.4793, 0.2381, 0.6287], ["O", 0.458, 0.2393, 0.8852], ["O", 0.2578, 0.5431, 0.6848], ["O", 0.6951, 0.0983, 0.2433], ["Si", 0.3624, 0.0727, 0.6386], ["O", 0.3351, 0.7685, 0.7433], ["O", 0.0857, 0.827, 0.4774], ["O", 0.855, 0.8757, 0.3573], ["O", 0.9935, 0.9474, 0.8658], ["O", 0.8891, 0.3344, 0.4832], ["Mg", 0.2223, 0.8811, 0.7301], ["O", 0.8826, 0.7435, 0.7105], ["Si", 0.0918, 0.8839, 0.8457], ["O", 0.7133, 0.7191, 0.5745], ["N", 0.1531, 0.4696, 0.8396], ["Si", 0.0638, 0.3149, 0.3328], ["N", 0.4869, 0.3008, 0.3928], ["O", 0.4187, 0.5844, 0.8835], ["Si", 0.427, 0.3089, 0.8367], ["Si", 0.7705, 0.5753, 0.7075], ["Si", 0.7533, 0.9826, 0.7441], ["N", 0.613, 0.2487, 0.492], ["Si", 0.6257, 0.9854, 0.8358], ["Si", 0.9597, 0.8755, 0.75], ["O", 0.0212, 0.7196, 0.8705], ["O", 0.0438, 0.149, 0.3326], ["O", 0.2419, 0.9456, 0.4025], ["Mg", 0.2636, 0.1474, 0.389], ["Si", 0.1524, 0.7844, 0.3767], ["Si", 0.4639, 0.7512, 0.7682], ["O", 0.2455, 0.3964, 0.5886], ["Mg", 0.1882, 0.7938, 0.6083], ["N", 0.0808, 0.86, 0.784], ["O", 0.2064, 0.8389, 0.3183], ["O", 0.7728, 0.4412, 0.4224], ["O", 0.3909, 0.3451, 0.7288], ["O", 0.7045, 0.2176, 0.644], ["O", 0.4241, 0.7878, 0.559], ["Si", 0.1108, 0.1589, 0.488], ["N", 0.19, 0.1631, 0.2095], ["Si", 0.4282, 0.2134, 0.7376], ["Mg", 0.0624, 0.5888, 0.833], ["O", 0.6044, 0.8347, 0.7343], ["Mg", 0.87, 0.8472, 0.242], ["N", 0.9032, 0.3861, 0.8723], ["Mg", 0.2894, 0.4015, 0.6617], ["O", 0.5542, 0.447, 0.8101], ["Mg", 0.0807, 0.7431, 0.2552], ["Mg", 0.2316, 0.2457, 0.2794], ["N", 0.3943, 0.9473, 0.6249], ["Si", 0.059, 0.9684, 0.5852], ["O", 0.2985, 0.3373, 0.839], ["O", 0.7136, 0.5901, 0.3637], ["Si", 0.2394, 0.9634, 0.4639], ["Mg", 0.3341, 0.4791, 0.5201], ["N", 0.8503, 0.5591, 0.5164], ["O", 0.6858, 0.0434, 0.4693], ["O", 0.1541, 0.7285, 0.6773], ["O", 0.9763, 0.1713, 0.8425], ["Si", 0.8711, 0.017, 0.3313], ["O", 0.8952, 0.7283, 0.2874], ["O", 0.6024, 0.0585, 0.5554], ["N", 0.0932, 0.1183, 0.5534], ["Si", 0.4986, 0.4963, 0.7612], ["Si", 0.6348, 0.3147, 0.6573], ["Si", 0.9821, 0.0667, 0.6728], ["Si", 0.4922, 0.2141, 0.3377], ["Mg", 0.6708, 0.6401, 0.5015], ["O", 0.3075, 0.6289, 0.4838], ["Si", 0.3212, 0.764, 0.5121], ["O", 0.1784, 0.3285, 0.4828], ["O", 0.5543, 0.071, 0.8605], ["O", 0.091, 0.5787, 0.2467], ["Si", 0.0886, 0.4361, 0.2555], ["H", 0.7428, 0.0415, 0.2492], ["H", 0.0842, 0.2765, 0.2025], ["H", 0.597, 0.034, 0.2376], ["H", 0.262, 0.2369, 0.1863], ["H", 0.2644, 0.9118, 0.9022], ["H", 0.9242, 0.3958, 0.9095], ["H", 0.0069, 0.7075, 0.9067], ["H", 0.7975, 0.3376, 0.8683]]}, "structure_after_r2scan": {"lattice_angstrom": [[11.0, 0.0, 0.0], [-5.5, 9.526, 0.0], [0.0, 0.0, 26.75]], "sites_fractional": [["Mo", 0.2215, 0.6998, 0.0499], ["S", 0.887, 0.3662, 0.9933], ["S", 0.8888, 0.3679, 0.1094], ["Mo", 0.3887, 0.0329, 0.0506], ["S", 0.0533, 0.6995, 0.9922], ["S", 0.0547, 0.6993, 0.1087], ["Mo", 0.2204, 0.2001, 0.0504], ["S", 0.8882, 0.8671, 0.9915], ["S", 0.8856, 0.8664, 0.1084], ["Mo", 0.3866, 0.5334, 0.0492], ["S", 0.0547, 0.2007, 0.9914], ["S", 0.0536, 0.1997, 0.1079], ["Mo", 0.5552, 0.8685, 0.0499], ["S", 0.2197, 0.5327, 0.9913], ["S", 0.2217, 0.534, 0.1086], ["Mo", 0.5535, 0.3662, 0.0503], ["S", 0.2209, 0.0331, 0.9927], ["S", 0.2209, 0.0312, 0.1087], ["Mo", 0.7215, 0.7002, 0.0496], ["S", 0.3868, 0.3659, 0.9916], ["S", 0.3871, 0.3682, 0.1082], ["Mo", 0.8875, 0.0338, 0.0498], ["S", 0.5559, 0.7024, 0.9912], ["S", 0.554, 0.7002, 0.1076], ["Mo", 0.7209, 0.2005, 0.0515], ["S", 0.388, 0.8673, 0.9914], ["S", 0.3884, 0.8658, 0.1087], ["Mo", 0.8869, 0.5331, 0.0506], ["S", 0.5554, 0.1999, 0.9926], ["S", 0.5535, 0.2002, 0.1095], ["Mo", 0.0531, 0.8657, 0.0506], ["S", 0.7204, 0.5321, 0.9917], ["S", 0.7202, 0.5336, 0.1087], ["Mo", 0.0548, 0.3672, 0.0504], ["S", 0.7218, 0.0368, 0.9921], ["S", 0.7214, 0.0331, 0.1091], ["Si", 0.775, 0.9532, 0.479], ["N", 0.6265, 0.8958, 0.6264], ["N", 0.2294, 0.1125, 0.4663], ["Si", 0.8811, 0.9966, 0.8419], ["Si", 0.658, 0.4275, 0.3774], ["O", 0.1112, 0.207, 0.6516], ["O", 0.5772, 0.2719, 0.7192], ["N", 0.9274, 0.2346, 0.5996], ["N", 0.0022, 0.7982, 0.5728], ["Si", 0.3025, 0.4913, 0.8425], ["O", 0.0472, 0.3447, 0.1993], ["N", 0.8434, 0.0896, 0.6956], ["O", 0.9327, 0.3216, 0.293], ["Mg", 0.4501, 0.2965, 0.4715], ["O", 0.1925, 0.0197, 0.6207], ["Si", 0.5509, 0.0712, 0.4966], ["Mg", 0.8108, 0.175, 0.5366], ["O", 0.6894, 0.0577, 0.7837], ["O", 0.0388, 0.8722, 0.2074], ["Mg", 0.8741, 0.2029, 0.4242], ["Mg", 0.1594, 0.5115, 0.4303], ["Si", 0.0045, 0.7052, 0.521], ["O", 0.8233, 0.4945, 0.7485], ["O", 0.7838, 0.9682, 0.5416], ["Si", 0.2042, 0.638, 0.7093], ["N", 0.7264, 0.487, 0.6539], ["O", 0.1782, 0.6728, 0.394], ["O", 0.9139, 0.9508, 0.6238], ["O", 0.7872, 0.0942, 0.3559], ["O", 0.6267, 0.5759, 0.7317], ["O", 0.0794, 0.5643, 0.7532], ["Si", 0.7294, 0.8667, 0.5911], ["Mg", 0.725, 0.2004, 0.3076], ["O", 0.3243, 0.0719, 0.7035], ["N", 0.9363, 0.0788, 0.4609], ["N", 0.3114, 0.9799, 0.2292], ["Si", 0.9247, 0.4278, 0.7395], ["N", 0.4063, 0.5758, 0.7854], ["O", 0.9104, 0.3147, 0.7803], ["N", 0.3143, 0.1479, 0.3142], ["N", 0.3897, 0.162, 0.8003], ["Si", 0.8499, 0.7293, 0.3448], ["O", 0.4801, 0.0631, 0.32], ["Si", 0.5099, 0.9224, 0.5965], ["N", 0.2518, 0.9438, 0.8689], ["O", 0.4814, 0.8255, 0.8251], ["N", 0.3668, 0.935, 0.4885], ["N", 0.6588, 0.3356, 0.3257], ["Si", 0.085, 0.2456, 0.5903], ["Si", 0.3252, 0.0041, 0.2915], ["O", 0.1503, 0.6962, 0.5386], ["Si", 0.4095, 0.0868, 0.8543], ["N", 0.7232, 0.942, 0.8708], ["Si", 0.8446, 0.2223, 0.6535], ["O", 0.0404, 0.352, 0.3874], ["O", 0.0409, 0.001, 0.7108], ["Si", 0.7693, 0.3919, 0.4809], ["N", 0.1857, 0.4048, 0.2906], ["Mg", 0.5637, 0.7499, 0.8899], ["O", 0.9837, 0.739, 0.3735], ["O", 0.8247, 0.9807, 0.2703], ["O", 0.9303, 0.3714, 0.6854], ["Si", 0.1923, 0.012, 0.2057], ["Si", 0.9836, 0.3214, 0.8348], ["N", 0.8498, 0.9319, 0.7801], ["O", 0.7018, 0.7948, 0.4638], ["Mg", 0.7985, 0.6099, 0.5909], ["O", 0.4888, 0.4676, 0.5034], ["O", 0.4693, 0.2375, 0.6308], ["O", 0.4425, 0.2289, 0.8877], ["O", 0.2595, 0.5444, 0.6868], ["O", 0.6799, 0.0978, 0.2404], ["Si", 0.3528, 0.0708, 0.6393], ["O", 0.3269, 0.7654, 0.7462], ["O", 0.0768, 0.8177, 0.4753], ["O", 0.8484, 0.8762, 0.3549], ["O", 0.9867, 0.9451, 0.8663], ["O", 0.8773, 0.3294, 0.4824], ["Mg", 0.2124, 0.8776, 0.7296], ["O", 0.8748, 0.7394, 0.7114], ["Si", 0.0823, 0.879, 0.8458], ["O", 0.7048, 0.715, 0.5754], ["N", 0.1405, 0.4667, 0.8425], ["Si", 0.0513, 0.3133, 0.3307], ["N", 0.4791, 0.3036, 0.3924], ["O", 0.4027, 0.577, 0.888], ["Si", 0.4138, 0.3018, 0.8395], ["Si", 0.7631, 0.5708, 0.7094], ["Si", 0.7442, 0.9791, 0.7443], ["N", 0.6023, 0.2438, 0.4911], ["Si", 0.6191, 0.9835, 0.8367], ["Si", 0.9509, 0.8727, 0.7503], ["O", 0.0079, 0.7135, 0.8703], ["O", 0.0348, 0.1489, 0.3308], ["O", 0.2356, 0.9438, 0.4006], ["Mg", 0.2588, 0.1473, 0.3889], ["Si", 0.149, 0.7875, 0.3725], ["Si", 0.4552, 0.7458, 0.7702], ["O", 0.2311, 0.3939, 0.5866], ["Mg", 0.1811, 0.7908, 0.6077], ["N", 0.0712, 0.8549, 0.7843], ["O", 0.2015, 0.8449, 0.3136], ["O", 0.7632, 0.4438, 0.4236], ["O", 0.3834, 0.3416, 0.7326], ["O", 0.6931, 0.2131, 0.6456], ["O", 0.413, 0.784, 0.5591], ["Si", 0.1008, 0.1544, 0.4867], ["N", 0.1825, 0.1591, 0.2073], ["Si", 0.4188, 0.2093, 0.7392], ["Mg", 0.0474, 0.5843, 0.8302], ["O", 0.5947, 0.8296, 0.736], ["Mg", 0.8778, 0.8579, 0.2413], ["N", 0.8812, 0.3786, 0.8673], ["Mg", 0.2805, 0.4021, 0.6581], ["O", 0.5433, 0.4418, 0.8151], ["Mg", 0.0605, 0.7315, 0.2567], ["Mg", 0.2157, 0.2392, 0.2792], ["N", 0.3852, 0.9456, 0.6253], ["Si", 0.0512, 0.9668, 0.5848], ["O", 0.286, 0.3318, 0.842], ["O", 0.7063, 0.593, 0.3641], ["Si", 0.2293, 0.9571, 0.4625], ["Mg", 0.3225, 0.4744, 0.5184], ["N", 0.8407, 0.5551, 0.5172], ["O", 0.6746, 0.0372, 0.4693], ["O", 0.1492, 0.7255, 0.6775], ["O", 0.9676, 0.1689, 0.8438], ["Si", 0.863, 0.0173, 0.3292], ["O", 0.8815, 0.7234, 0.2854], ["O", 0.5917, 0.055, 0.5551], ["N", 0.0839, 0.1156, 0.5526], ["Si", 0.4907, 0.4911, 0.765], ["Si", 0.625, 0.3111, 0.6593], ["Si", 0.9738, 0.0638, 0.6726], ["Si", 0.4871, 0.2202, 0.3374], ["Mg", 0.6632, 0.6351, 0.5022], ["O", 0.2975, 0.6267, 0.4822], ["Si", 0.3113, 0.7602, 0.5118], ["O", 0.1708, 0.3237, 0.4803], ["O", 0.5447, 0.0661, 0.8616], ["O", 0.0746, 0.5718, 0.2423], ["Si", 0.0712, 0.4289, 0.253], ["H", 0.7272, 0.0413, 0.245], ["H", 0.0639, 0.2661, 0.2017], ["H", 0.581, 0.0349, 0.2346], ["H", 0.2663, 0.2422, 0.1906], ["H", 0.2547, 0.8928, 0.9001], ["H", 0.8904, 0.3862, 0.9051], ["H", 0.9971, 0.7021, 0.9064], ["H", 0.7774, 0.3303, 0.8587]]}, "definitions": "The barrier for holes is the channel's valence edge less the insulator's, and that for electrons is the insulator's conduction edge less the channel's. By our own rule, the glass's valence edge passes over one filled level for every 20 anions, which in oxides usually puts it 0.2 to 0.7 eV under the highest, and with nitrogen can put it further. Its conduction edge passes over up to as many empty levels that are spread over fewer than ten atoms.", "run_times": ["r²SCAN and HSE06 on the channel in our DFT code, 2 runs (3 to 12 atoms): 8 to 30 s each on 16 vCPUs (AMD EPYC, Intel Xeon).", "melt, quench and vibrations of the glass with PET-MAD, 6 runs (124 atoms): 2,067 to 3,829 s each on 4 vCPUs (AMD EPYC).", "r²SCAN relaxation of the glass in our DFT code, 6 runs (124 atoms): 126 to 551 s each on 16 vCPUs (AMD EPYC, Intel Xeon).", "levels of the glass in our DFT code, once with HSE06 and twice with dielectric-dependent PBE0, 6 runs (124 atoms): 183 to 362 s each on 16 vCPUs (AMD EPYC, Intel Xeon).", "melt and quench of the film with PET-MAD, 16 runs (150 atoms): 918 to 3,457 s each on 4 vCPUs (AMD EPYC, Intel Xeon).", "relaxation of the sheet on the film with PET-MAD and D3, 16 runs (186 atoms): 494 to 1,458 s each on 4 vCPUs (AMD EPYC).", "r²SCAN+rVV10 relaxation of the stack in our DFT code, 16 runs (186 atoms): 57 to 361 s each on 16 vCPUs (AMD EPYC, Intel Xeon)."]}